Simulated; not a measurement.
{"formula": "BeO", "space_group": "P6_3mc", "property": "the optical frequencies, with the atoms that move in each", "method": {"name": "lattice dynamics at Γ, starting from the crystal as relaxed in revPBE+D3", "program": "our DFT code", "run_in": "revPBE+D3", "as_run": ["Our DFT code calculated the vibrations at Γ by perturbation theory in revPBE+D3, for the relaxed crystal."], "in_general": "The harmonic frequencies at the zone centre of the primitive cell are calculated in the ground state's own method and magnetic order, for a metal or an insulator. They leave out the longitudinal shift, anharmonicity and the rest of the zone, so they can't show that a crystal is stable. Against 15 or more crystals' measurements, r²SCAN's and HSE06's highest frequency was typically 2 or 3% off, more if soft. Our DFT code gives the force constants, or VASP the forces on displaced atoms, from which our own scripts take them. The scripts impose the crystal's symmetry and the acoustic sum rule, and find the modes."}, "notes": ["Our DFT code calculated the vibrations at Γ by perturbation theory in revPBE+D3, for the relaxed crystal."], "structure": {"cell": {"a": 2.685, "c": 4.361}, "sites": [["Be", "2b", "1/3", "2/3", 0], ["O", "2b", "1/3", "2/3", 0.3776]], "relaxed_in": "revPBE+D3", "starting_structure": "a measured one from the Crystallography Open Database"}, "values": {"lowest_optical_vibration_at_Γ_in_cm⁻¹": 327, "highest_vibration_at_Γ_without_the_longitudinal_shift_in_cm⁻¹": 884}, "notes_on_the_results": {"notes": ["Optical vibrations at Γ in cm⁻¹, each with the element that has the largest share of its kinetic energy: 327 (×2, 67% O), 703 (64% Be), 707 (×2, 67% Be), 729 (97% O), 743 (×2, 64% Be), 884 (97% Be). In a polar crystal these are the transverse frequencies.", "Each element's frequency in cm⁻¹, if one of its atoms moved in every primitive cell, all in step, with the other atoms held, as a root mean square over sites and directions: Be 650 and O 515. That leaves out the forces between an atom and its own copies, the nearest 2.7 Å away, so an atom that moved alone could be far faster. The root mean square of all the frequencies at Γ, with the three acoustic ones as zero, is 586 cm⁻¹."]}, "run_times": {"this_calculation": ["Our DFT code, revPBE+D3 DFPT Γ-point phonons with their ground state (4 atoms, 486 k-points): 8 s on 4 vCPUs (Intel Xeon)."]}}